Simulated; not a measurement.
{"formula": "V4O5F7", "space_group": "P1", "property": "band gap", "method": {"name": "HSE06, without phonons or spin–orbit coupling", "program": "dft", "known_error": "In our tests on seven magnetic oxides of Ti or V, HSE06's gap was 0.9 to 2.2 eV wider than the measured one."}, "notes": ["Whether the gap is direct is judged in the zone of the magnetic cell, which is twice as large as the crystal's primitive cell and folds its bands.", "Excitations within a partly filled d shell can absorb light far below this gap.", "The remaining notes are on the crystal's structure and ground state.", "r²SCAN+U can choose the wrong magnetic order, or give one to a crystal that really has none.", "A U can give moments to a compound with one d electron that really has none, as it does the metal SrVO₃, and VO₂, whose ions really pair."], "structure": {"cell": {"a": 5.112, "b": 5.242, "c": 8.903, "alpha": 72.96, "beta": 89.68, "gamma": 61.26}, "sites": [["V", "1a", 0, 0, 0], ["V", "1a", 0.2183, 0.5182, 0.7651], ["V", "1a", 0.5417, 0.0157, 0.5031], ["V", "1a", 0.7772, 0.5241, 0.2591], ["O", "1a", 0.0333, 0.7993, 0.8828], ["O", "1a", 0.0864, 0.2904, 0.8549], ["O", "1a", 0.569, 0.2635, 0.3527], ["O", "1a", 0.9003, 0.7812, 0.5917], ["O", "1a", 0.9105, 0.754, 0.1815], ["F", "1a", 0.0826, 0.2499, 0.4419], ["F", "1a", 0.4145, 0.7569, 0.6757], ["F", "1a", 0.4232, 0.7543, 0.0949], ["F", "1a", 0.4573, 0.2549, 0.6412], ["F", "1a", 0.5289, 0.7626, 0.3917], ["F", "1a", 0.5767, 0.29, 0.9351], ["F", "1a", 0.9738, 0.2362, 0.1501]], "relaxed_in": "r²SCAN+U (U = 1 eV on V)", "starting_structure": "a calculated one from the Materials Project"}, "values": {"band_gap_eV": 2.68, "gap_type": "indirect, but nearly direct", "least_direct_gap_eV": 2.69, "sizes_of_the_largest_moments_within_atomic_spheres_μB": {"V": 0.78, "O": 0.13}}, "ground_state": {"method": "r²SCAN+U", "program": "dft", "energy_above_hull_meV_per_atom": 10, "band_gap_eV": 1.22, "magnetic_order": "antiferromagnetic"}, "run_times": {"this_property": ["HSE06 single point (32 atoms, 16 k-points, spin-polarised): 59 s on 16 vCPUs (AMD EPYC)."]}}